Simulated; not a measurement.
{"formula": "La5Y3P8", "space_group": "R-3m", "property": "Bader charges", "method": {"name": "r²SCAN+rVV10, with Bader's analysis of the density", "program": "our DFT code", "known_error": "In our tests on over 100 crystals, our DFT code's and VASP's mean charges of an element differed by 0.01 e in the median, and by about 0.3 e at most, in perchlorates, where our DFT code's match a calculation with all the electrons."}, "notes": ["A Bader charge is not an oxidation state: in a salt it's usually smaller, and in an alloy it also counts how the atoms share the space.", "Our own script averages the atoms' charges, and gives any maximum of the density on a bond between two like atoms of a non-metal or metalloid to those atoms.", "Electrons between the atoms, as in an electride, count as an atom's unless the density has a maximum there."], "caution": "The crystal's structure or ground state is in some doubt; see the notes after the results.", "structure": {"cell": {"a": 8.359, "c": 20.46}, "sites": [["La", "3a", 0, 0, 0], ["La", "3b", 0, 0, 0.5], ["La", "9d", 0.5, 0, 0.5], ["Y", "9e", 0.5, 0, 0], ["P", "6c", 0, 0, 0.2544], ["P", "18h", 0.1635, 0.8365, 0.5865]], "relaxed_in": "r²SCAN+rVV10", "starting_structure": "a calculated one from the Alexandria database"}, "values": {"mean_charges_e": {"La": 1.7, "Y": 1.87, "P": -1.76}, "mean_basin_volumes_Å3": {"La": 21.8, "Y": 15.8, "P": 32.1}}, "ground_state": {"method": "r²SCAN+rVV10", "program": "our DFT code", "energy_above_hull_meV_per_atom": 21, "magnetic_order": "none"}, "notes_on_the_results": {"notes": ["The remaining notes are on the crystal's structure and ground state.", "The ground state's bands, in r²SCAN+rVV10, touch or overlap only slightly, and that functional can close a real gap."]}, "run_times": {"this_property": ["Our DFT code, r²SCAN+rVV10 single point with Bader charges (16 atoms, 98 k-points): 37 s on 4 vCPUs (AMD EPYC)."]}}